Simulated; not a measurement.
{"formula": "BaPtIn", "space_group": "C2/m", "property": "electric field gradients and quadrupole couplings", "method": {"name": "r²SCAN", "program": "dft", "known_error": "These runs use's own PAW data, which differ from the ground state's."}, "notes": ["The gradients are for atoms at rest. Vzz is the tensor's principal value of largest size. A coupling is the size of eQVzz/h, for the isotope's tabulated quadrupole moment Q (Stone, IAEA, INDC(NDS)-0833, 2021).", "Spin–orbit coupling is left out, which can move the gradients at and beside Pt and In. In our tests it moved some heavy elements' by next to nothing, and Bi's in Bi₂Se₃ by over half.", "We haven't compared a gradient at Pt with measurement, so the known error doesn't cover it."], "caution": "Some of these results are doubtful; see the notes after them.", "structure": {"cell": {"a": 12.663, "b": 4.665, "c": 6.014, "beta": 98.89}, "sites": [["Ba", "4i", 0.1232, 0, 0.3245], ["Pt", "4i", 0.2068, 0, 0.8715], ["In", "4i", 0.4016, 0, 0.1718]], "relaxed_in": "r²SCAN", "starting_structure": "a calculated one from the Alexandria database"}, "values": {"sites": {"Ba": {"Vzz_1e21_V_per_m2": -7.2, "asymmetry": 0.03, "isotope": "137Ba", "quadrupole_coupling_size_MHz": 41.1, "highest_NQR_line_MHz": 20.6}, "Pt": {"Vzz_1e21_V_per_m2": 32.1, "asymmetry": 0.19, "Vzz_axis": "at 77° to its shortest bond (to In)"}, "In": {"Vzz_1e21_V_per_m2": 12.4, "asymmetry": 0.64, "isotope": "115In", "quadrupole_coupling_size_MHz": 232, "highest_NQR_line_MHz": 37.3}}}, "ground_state": {"method": "r²SCAN", "program": "dft", "energy_above_hull_meV_per_atom": 18, "magnetic_order": "none"}, "notes_on_the_results": {"notes": ["By Löwdin's projections in the DFT code, Pt's d orbitals hold 9.12 electrons, and dxy + dx²−y² − (dxz + dyz)/2 − dz² is −0.11, with z along the axis of Vzz. These counts move charge from anions to cations, so they compare only between sites with like neighbours, and to about 0.03 electron. A positive imbalance makes Vzz more positive, but uneven p orbitals, which aren't counted, often outweigh it.", "The gradient at Pt is what is left of large parts that cancel.", "At Ba and In, a coarser mesh of k-points may change the gradient by up to a quarter, or by 0.04 × 10²¹ V/m² where it is small.", "The remaining notes are on the crystal's structure and ground state.", "The crystal lies 18 meV per atom above another structure of this formula, one from Alexandria in space group P2_13."]}, "run_times": {"this_property": ["r²SCAN single point with electric field gradients (6 atoms, 2,520 k-points): 43 s on 16 vCPUs (Intel Xeon).", "r²SCAN single point with electric field gradients on a coarser k-mesh as a check (6 atoms, 1,200 k-points): 77 s on 4 vCPUs (Intel Xeon).", "r²SCAN single point (6 atoms, 576 k-points): 53 s on 4 vCPUs (Intel Xeon).", "Together these used 20 vCPU-minutes."]}}